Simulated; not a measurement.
{"formula": "Nb5Sn", "space_group": "Cmmm", "property": "optical response and colour of a metal", "method": {"name": "r²SCAN", "program": "dft", "known_error": "In our tests on 21 metals, its reflectance near 633 nm missed the measured one by 4 percentage points in the median, but by 19 to 28 in copper, TiN and AuAl₂, and in an earlier test by 38 in VN."}, "notes": ["The spectrum is that of independent particles, without local fields or spin–orbit coupling. The free electrons' damping isn't calculated, but taken as 0.1 eV. The transitions between bands are smeared by 0.1 eV, and their lifetimes, which would smooth peaks and dips, are left out.", "A reflectance is a flat surface's at normal incidence, and the colour is that of its mirror reflection in daylight. They and ε are means over polarisations. The film is free-standing and has that mean ε, and the sunlight is AM1.5G. The sphere is far smaller than the wavelength, and a value for a range is a mean over photon energy. The dip is the lowest clear local minimum from 390 to 750 nm, and its place is only rough.", "The lowest plasmon is taken as the first energy at which ε₁ rises through zero with an ε₂ under 2, or under 5 if that zero is sharp. The strongest peak of energy loss can lie far higher. Over 8 eV ε₁ often grazes zero, so the plasmon can be many eV wide, and another zero could have counted. Its energy hasn't been tested against measurement."], "values": {"unscreened_plasma_energy_of_free_electrons_eV": 3.85, "least_unscreened_plasma_energy_over_polarisations_eV": 3.33, "polarisation_of_plasmon_and_onset": "along c", "lowest_plasmon_eV": 20.21, "interband_onset_eV": null, "reflectance_percent": {"450 nm": 51, "550 nm": 55, "633 nm": 61, "650 nm": 61}, "permittivity_at_633_nm": {"ε1": -3.7, "ε2": 26}, "dip_in_reflectance": {"wavelength_nm": 480, "reflectance_percent": 51}, "interband_ε2": {"0.5 eV": 80, "0.75 eV": 62, "1 eV": 48, "1.25 eV": 40, "1.5 eV": 37, "2 eV": 25, "3 eV": 20, "5 eV": 14}, "plasmonic_quality_−ε1/ε2_at_633_nm": 0.14, "colour_CIELAB": {"L*": 79, "a*": 3, "b*": 5, "C*": 6}, "sunlight_absorbed_by_an_opaque_piece_percent": 38, "daylight_through_a_10_nm_film_percent": 21, "width_of_hyperbolic_range_eV": 0.0, "absorption_of_a_small_sphere_in_water_um2_per_um3": {"400 to 700 nm": 12, "700 to 1350 nm": 3.7}, "mean_interband_ε2_from_800_to_2500_nm": 51}, "structure": {"cell": {"a": 4.625, "b": 13.806, "c": 3.48}, "sites": [["Nb", "2a", 0, 0, 0], ["Nb", "4i", 0, 0.3248, 0], ["Nb", "4j", 0, 0.1614, 0.5], ["Sn", "2c", 0.5, 0, 0.5]], "relaxed_in": "r²SCAN", "starting_structure": "a calculated one from the Alexandria database"}, "ground_state": {"method": "r²SCAN", "program": "dft", "energy_above_hull_meV_per_atom": 28, "magnetic_order": "none"}, "notes_on_the_results": {"notes": ["The free electrons' plasma energy is 3.85 eV (3.3 along a, 3.6 along b and 4.5 along c). The plasmon is given for light polarised along c, where the crystal conducts best. That polarisation's ε₁ first rises through zero at 2.55 eV, but with an ε₂ of 18 that is too damped to count as a plasmon. The lowest zero that is sharp, or has little loss, is the plasmon at 20.21 eV.", "For light polarised along c, the ε₂ of the transitions between bands is already over 1 at 0.3 eV, the lowest energy that is looked at, so no onset is given. A clear window, in which it stays under 1 just above the plasmon, is looked for only where the plasmon lies under 5 eV.", "At 633 nm, depending on the polarisation, it reflects 60% along a, 59% along b and 63% along c, a contrast of 4 points.", "The absorption of a small sphere of it in water has no strong, clear peak between 0.5 and 5 eV, but rises to 36 μm² per μm³ by 5 eV. The sphere's plasmon needs ε₁ near −3.5 and a small ε₂.", "From 0.80 eV to 1.44 eV, ε₁ is negative for one polarisation and positive for another, and that is the widest of several such stretches. But to count as hyperbolic it has to be larger in size than ε₂ in both, and no such range is 0.05 eV wide. Within that stretch it comes nearest at 1.31 eV, where ε is 2.0 + 42i along a, −1.2 + 37i along b and −3.4 + 41i along c."]}, "run_times": {"this_property": ["r²SCAN single point with independent-particle optics (6 atoms, 560 k-points, 58 empty bands): 23 min on 4 vCPUs (AMD EPYC)."]}}